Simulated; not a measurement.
{"film": "silicon-rich hydrogenated amorphous silicon nitride (SiN:H) with 13% H", "guest": "Na", "charge": "0", "method": "Plane-wave PAW DFT in our DFT code, at Γ, in fixed periodic cells with one added atom of the guest. Many starts were proposed by a learned potential, and r²SCAN found every structure here, with a cutoff of 330 eV, coarse grids and a held total spin. Energies are single points at those structures, with a free spin and the program's search for lower electronic states, in r²SCAN, r²SCAN+rVV10 and PBEsol at 570 eV, and in HSE06 and DD-PBE0 at 510 eV. (The cutoffs are smooth, and the program's warnings quote their upper ends, 10% higher.) Another method may prefer another site, spin or path than r²SCAN's. DD-PBE0 is PBE0 with 1/ε∞ of exact exchange, here 0.25. A full shell with a wide gap was tested for a magnetic state only in r²SCAN. There is no spin–orbit coupling, and no thermal or zero-point term. A cell's highest filled and lowest empty Kohn–Sham levels are given where they lie at the guest, shifted for its images, which can put them outside the gap.", "cells": "The film is modelled by 5 periodic cells, with no surface, which were chosen from 12 for a low energy and a wide gap. Each was built from chosen groups, with no dangling bond, by Wooten, Winer and Weaire's bond switching on our own rough springs, at a chosen 2.6 g/cm³, so its chemistry is assumed, and a deposited film has more defects. The learned potential PET-MAD-S 1.6 then relaxed each, with or without a brief anneal, and kept whichever of 50 or more local disturbances lowered it, and r²SCAN+rVV10 relaxed it to zero stress. This record uses 2 of them.", "check_against_measurements": "This film and charge haven't been checked. In the method's main check, which it missed, singly charged ions' barriers in SiO₂ and As₂Se₃ were about a quarter too low. Six looser comparisons were from 56% too low to 31% too high, and four disputed or doubtful measurements were missed by factors of 2 to 9.", "known_errors": "Cells' barriers scatter by a median 21% of their mean. A missed chain leaves a barrier too high, and a missed site too low. Searched twice as hard from another seed, 11 barriers under 2.8 eV moved by a mean of 7% (37% at worst). Higher ones are usually too high: 11 moved by a mean of 12% (39% at worst), mostly downwards. The RPA, at r²SCAN's structures, differed from 113 full shells' barriers by a mean of 4%, and VASP's r²SCAN from 14 barriers by 1%. In cells four times as large, 9 barriers at charge +1 moved by a mean of 1.4%, and 3 other saddles weren't found again. Real films have rarer and deeper traps, and other defects, than a few small cells do.", "film_alone": {"atoms_in_a_cell": {"Si": 52, "N": 56, "H": 16}, "density_g_per_cm3": 2.63, "r²SCAN_permittivity_at_Γ_as_a_median_of_three_cells": {"static": 7.06, "optical": 4.07}, "gap_at_Γ_eV": {"r²SCAN": 2.62, "r²SCAN+rVV10": 2.59, "PBEsol": 2.21, "HSE06": 3.29, "DD-PBE0": 4.03}, "flaws_summed_over_these_cells": {"Si with 3 bonds": 2}}, "definitions": "A cell's barrier is the highest top on the lowest chain of hops found that takes the guest from its lowest site to a site at least 10 Å away, and counts from the lowest site. The search, in r²SCAN, pulled the guest from the low sites in many directions, ran elastic bands between some of them, converged the saddles that mattered, and relaxed to both sides of each. The other methods were run only at the first site and r²SCAN's one or two highest tops, so they can miss their own highest. It's that atom's own barrier, with no field and no other defect. The charge is the whole cell's, and the barrier has no correction for its images. The film's strain energy is that of its atoms as they stand, with the guest taken away, over the untouched film. Its lasting change compares the last site with the first, each emptied and relaxed. Two of the film's atoms count as bonded up to 0.33 Å over their covalent radii's sum, unless both are Si, Ge, B or P and they share two or more N, O or C neighbours. A bond is listed as broken or made only if their distance also changes by over 0.5 Å, and a metal's contacts with metals, Si or Ge aren't listed.", "this_charge's_mean_energy_over_the_stablest_at_mid-gap_eV": {"r²SCAN": 0.57, "HSE06": 0.79}, "mean_barrier_eV": {"r²SCAN": 2.27, "r²SCAN+rVV10": 2.31, "PBEsol": 2.13, "HSE06": 2.18, "DD-PBE0": 2.18}, "methods_spread_percent_of_r²SCAN's": 8, "methods_agree_on_the_cells'_order": true, "rates": {"about": "log₁₀ of the rate a second of such a move, from each method's mean barrier, with an assumed prefactor of 10¹³ a second, no field, and the film and the charge unchanged. An error of 0.2 eV is 1.5 powers of ten at 400 °C.", "100 °C": {"r²SCAN": -17.7, "r²SCAN+rVV10": -18.2, "PBEsol": -15.8, "HSE06": -16.4, "DD-PBE0": -16.4, "r²SCAN's_slowest_and_fastest_cells": [-28.7, -6.7]}, "400 °C": {"r²SCAN": -4.0, "r²SCAN+rVV10": -4.3, "PBEsol": -2.9, "HSE06": -3.3, "DD-PBE0": -3.3, "r²SCAN's_slowest_and_fastest_cells": [-10.1, 2.1]}}, "by_cell": {"cell 1": {"search": "9 paths that a learned potential proposed, 309 pulls and 17 bands met 65 sites and 32 converged saddles, in 12,500 force calls, of which the last 3,754 gained little or nothing.", "barrier_eV": {"r²SCAN": 1.46, "r²SCAN+rVV10": 1.47, "PBEsol": 1.29, "HSE06": 1.39, "DD-PBE0": 1.4}, "r²SCAN": {"lowest_site": {"film's_bonds_changed": "none", "neighbours_Å": "H 2.33, N 2.46, N 2.64, N 2.72, N 2.86, N 2.92", "cell's_moment_μB": 1.0, "guest's_Hirshfeld_moment_μB": 0.01, "film's_strain_energy_eV": 0.74, "atoms_within_3.6_Å_of_the_guest_xyz": "H 1.08 1.39 -1.53; N -2.39 0.58 -0.09; N -0.59 0.10 2.57; N 1.98 0.30 1.84; N 0.79 2.65 0.72; N -0.73 -2.80 -0.37; Si 0.90 -0.72 2.72; N 0.90 -2.23 1.88; Si 1.41 2.73 -0.93; Si -2.91 -0.36 -1.42; Si -2.34 2.28 -0.46; H 2.90 -0.07 1.61; H 1.90 -2.72 -0.40; Si -0.56 -3.02 1.34; Si 1.86 2.05 1.99; Si -0.87 3.23 0.98; Si 0.75 -3.30 -1.12"}, "highest_top": {"distance_from_the_lowest_site_Å": 3.7, "film's_bonds_changed_since_then": "none", "neighbours_Å": "H 1.99, N 2.33, N 2.49, N 2.50, Si 2.77, N 2.96, N 2.96", "cell's_moment_μB": 1.0, "film's_strain_energy_eV": 1.44, "atoms_within_3.6_Å_of_the_guest_xyz": "H -1.56 1.24 0.02; N 0.78 0.24 -2.18; N 1.07 -0.46 2.20; N 2.46 0.45 -0.10; H 0.84 1.27 -2.09; Si 2.42 -0.76 1.12; Si -0.52 -1.11 2.54; Si -2.66 0.75 -0.83; H -0.70 -2.28 1.65; N -1.93 -0.12 2.24; N -2.11 -0.34 -2.05; Si -0.74 0.14 -3.00; H 0.10 2.12 2.25; Si 2.55 -0.01 -1.81; H 1.92 1.82 1.98; N -0.85 2.44 2.37; Si 2.78 2.00 0.81; N 2.53 -2.41 0.63"}, "hops": [{"top_eV": 0.41, "neighbours_at_the_top_Å": "H 2.32, H 2.38, N 2.47, N 2.88", "next_site_eV": 0.11, "neighbours_there_Å": "H 2.25, H 2.53, N 2.58, N 2.59, N 2.66, N 2.81, N 2.90", "guest_moves_Å": 3.4, "film's_largest_move_Å": 1.9, "lesser_sites_passed": 2}, {"top_eV": 1.46, "neighbours_at_the_top_Å": "H 1.99, N 2.33, N 2.49, N 2.50, Si 2.77, N 2.96, N 2.96", "next_site_eV": 0.11, "neighbours_there_Å": "H 2.18, N 2.60, N 2.64, N 2.69, N 2.82", "guest_moves_Å": 6.0, "film's_largest_move_Å": 1.6, "lesser_sites_passed": 1}, {"top_eV": 0.59, "top_is": "the highest point of a pull or a band, as no saddle converged", "neighbours_at_the_top_Å": "N 2.42, H 2.47, N 2.49, N 2.53, N 2.88", "next_site_eV": 0.05, "neighbours_there_Å": "H 2.19, N 2.63, N 2.64, N 2.71, N 2.88", "guest_moves_Å": 0.2, "film's_largest_move_Å": 1.8, "lesser_sites_passed": 1}, {"top_eV": 0.73, "top_is": "the highest point of a pull or a band, as no saddle converged", "neighbours_at_the_top_Å": "H 2.06, N 2.25, H 2.29, N 2.46, N 2.91", "next_site_eV": 0.03, "neighbours_there_Å": "H 2.20, N 2.61, N 2.69, N 2.74, N 2.97", "guest_moves_Å": 0.2, "film's_largest_move_Å": 1.6}, {"top_eV": 0.58, "neighbours_at_the_top_Å": "N 2.75, N 2.91", "next_site_eV": 0.22, "neighbours_there_Å": "H 2.14, H 2.28, N 2.63, N 2.91, N 2.92, Si 2.96", "guest_moves_Å": 7.1, "film's_largest_move_Å": 0.2, "lesser_sites_passed": 3}, {"top_eV": 1.1, "neighbours_at_the_top_Å": "H 2.17, N 2.28, N 2.56, N 2.63, N 2.65, N 2.66, Si 2.69", "next_site_eV": 1.02, "neighbours_there_Å": "N 2.31, N 2.44, N 2.52, N 2.56, Si 2.62, Si 2.69, N 2.84", "guest_moves_Å": 4.2, "film's_largest_move_Å": 0.2, "lesser_sites_passed": 1}], "film's_bonds_changed_at_the_end": "none", "lasting_change_in_the_film_eV": 0.0}}, "cell 2": {"search": "4 paths that a learned potential proposed, 772 pulls (27 of them drawing together atoms of the film that had lost a bond) and 23 bands met 105 sites and 37 converged saddles, in 24,963 force calls, of which the last 14,520 gained little or nothing.", "barrier_eV": {"r²SCAN": 3.09, "r²SCAN+rVV10": 3.16, "PBEsol": 2.97, "HSE06": 2.96, "DD-PBE0": 2.96}, "r²SCAN": {"lowest_site": {"film's_bonds_changed": {"broken": {"Si–N": 1}}, "neighbours_Å": "H 2.31, H 2.38, N 2.53, N 2.71, N 2.93, Si 3.18", "cell's_moment_μB": 1.0, "guest's_Hirshfeld_moment_μB": 0.04, "film's_strain_energy_eV": 1.25, "atoms_within_3.6_Å_of_the_guest_xyz": "H 0.33 -1.79 1.42; H -0.30 2.11 1.05; N -1.69 1.58 -1.03; H -1.97 -0.91 1.46; N 0.89 1.36 -2.17; N 2.51 -0.51 1.43; Si -1.06 2.88 0.01; Si 1.79 -2.06 1.43; Si -0.86 1.52 -2.62; Si -1.35 -1.76 -2.28; N 2.62 1.91 0.11; N 0.25 -2.54 -2.06; Si 1.63 2.63 -1.20; Si 3.30 0.32 0.10; N 3.10 -0.63 -1.31; Si -3.25 0.77 -1.04; H -0.22 1.89 2.94; N 2.04 -2.91 -0.02"}, "highest_top": {"distance_from_the_lowest_site_Å": 8.8, "film's_bonds_changed_since_then": {"broken": {"Si–N": 1}, "made": {"Si–N": 1, "Si–Si": 1}}, "neighbours_Å": "N 2.11, N 2.22, N 2.30, Si 2.35, N 2.54, N 2.69", "cell's_moment_μB": 1.0, "guest's_Hirshfeld_moment_μB": 0.01, "film's_strain_energy_eV": 4.27, "atoms_within_3.6_Å_of_the_guest_xyz": "N 1.88 -0.13 0.95; N 1.06 1.64 -1.04; N -2.19 0.16 -0.69; Si -1.87 -1.43 0.05; N -0.74 -2.25 -0.93; Si 2.21 1.30 0.23; N -0.76 2.34 1.08; Si -0.25 2.76 -0.61; H 1.12 -1.70 -2.29; Si 2.67 -1.56 0.93; H -2.87 0.79 1.38; Si -2.24 1.09 -2.14; N -1.24 2.46 -2.01; Si 0.57 -3.33 -0.57; Si 1.53 1.57 -2.72; N 2.13 -2.86 -0.12; Si -1.91 -1.94 2.33"}, "hops": [{"top_eV": 0.93, "neighbours_at_the_top_Å": "H 2.07, H 2.14, N 2.37, N 2.71, N 2.78", "next_site_eV": 0.49, "neighbours_there_Å": "H 2.12, H 2.20, H 2.42, H 2.51, N 2.60, N 2.68", "guest_moves_Å": 1.0, "film's_largest_move_Å": 0.6, "lesser_sites_passed": 2}, {"top_eV": 1.95, "neighbours_at_the_top_Å": "H 2.05, H 2.10, N 2.21, N 2.35, N 2.50, H 2.55", "next_site_eV": 0.51, "neighbours_there_Å": "H 2.42, N 2.43, N 2.57, N 2.63, N 2.75, N 2.75, N 2.81", "guest_moves_Å": 6.0, "film's_largest_move_Å": 0.2}, {"top_eV": 1.2, "top_is": "a site with next to no barrier beside it", "neighbours_at_the_top_Å": "H 1.95, H 1.99, N 2.18, N 2.37, N 2.38, N 2.87", "next_site_eV": 0.54, "neighbours_there_Å": "N 2.46, N 2.53, N 2.57, N 2.59, N 2.91", "guest_moves_Å": 0.2, "film's_largest_move_Å": 1.5, "lesser_sites_passed": 2}, {"top_eV": 1.13, "top_is": "a site with next to no barrier beside it", "neighbours_at_the_top_Å": "H 2.02, H 2.07, N 2.22, N 2.29, N 2.33, N 2.77", "next_site_eV": 0.47, "neighbours_there_Å": "N 2.48, H 2.50, N 2.55, N 2.60, N 2.64, N 2.80", "guest_moves_Å": 0.1, "film's_largest_move_Å": 1.4, "lesser_sites_passed": 1}, {"top_eV": 3.09, "neighbours_at_the_top_Å": "N 2.11, N 2.22, N 2.30, Si 2.35, N 2.54, N 2.69", "next_site_eV": 0.81, "neighbours_there_Å": "N 2.28, N 2.42, N 2.60, N 2.70, Si 2.82, Si 2.85, Si 3.02, Si 3.04", "guest_moves_Å": 5.6, "film's_largest_move_Å": 0.1, "lesser_sites_passed": 1}, {"top_eV": 1.89, "neighbours_at_the_top_Å": "N 2.15, N 2.29, N 2.30, Si 2.58, Si 2.59, Si 2.64, Si 3.31", "next_site_eV": 0.46, "neighbours_there_Å": "N 2.33, N 2.49, N 2.60, N 2.71", "guest_moves_Å": 4.7, "film's_largest_move_Å": 1.3}], "film's_bonds_changed_at_the_end": {"broken": {"Si–N": 1}, "made": {"Si–N": 1}}, "lasting_change_in_the_film_eV": 0.0}}}, "doubts": ["Some of these results are doubtful; see the notes after them."], "notes_on_the_results": {"doubts": ["At the lowest site in cell 1, in r²SCAN, r²SCAN+rVV10, PBEsol, HSE06 and DD-PBE0, an electron lies in the film, away from the guest.", "At the highest top in cell 1, in r²SCAN, r²SCAN+rVV10, PBEsol, HSE06 and DD-PBE0, an electron lies in the film, away from the guest."]}, "run_times": ["further relaxations at one charge, in r²SCAN at the searches' cutoff, in our DFT code, 2 runs (125 atoms): 81 to 83 s each on one H200.", "a stretch of the search for hops, in r²SCAN at the searches' cutoff, in our DFT code, 4 runs (125 atoms): 452 to 1,204 s each on one H200.", "searches for saddles and their ends with a learned potential, and not DFT, 4 runs (125 atoms): 159 to 222 s each on one shared H100.", "saddles from proposed paths, in r²SCAN at the searches' cutoff, in our DFT code, 2 runs (125 atoms): 66 to 167 s each on one H200.", "bands that could complete a lower chain, in r²SCAN at the searches' cutoff, in our DFT code, 3 runs (125 atoms): 20 to 101 s each on one H100.", "a stretch of the search for hops, in r²SCAN at the searches' cutoff, in our DFT code, 2 runs (125 atoms): 598 to 2,645 s each on one H100.", "single points in r²SCAN, with the search for lower states, in our DFT code, 6 runs (124 to 125 atoms): 109 to 1,961 s each on 8 vCPUs (AMD EPYC, AMD EPYC 9755, Intel Xeon).", "single points in r²SCAN, then r²SCAN+rVV10, then PBEsol, with the search for lower states, in our DFT code, 4 runs (125 atoms): 150 to 299 s each on 8 vCPUs (AMD EPYC, AMD EPYC 9755).", "single points in HSE06, then DD-PBE0, with the search for lower states, in our DFT code, 3 runs (125 atoms): 19 to 28 s each on one H200.", "single points in HSE06, then DD-PBE0, with the search for lower states, in our DFT code (125 atoms): 26 s on one H100.", "relaxations of the film with the guest taken out, in r²SCAN at the searches' cutoff, in our DFT code, 2 runs (124 atoms): 147 to 189 s each on 4 vCPUs (AMD EPYC, AMD EPYC 9755)."]}